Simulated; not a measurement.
{"formula": "Sr2ScZn3Sn4", "space_group": "P-4m2", "property": "electric field gradients and quadrupole couplings", "method": {"name": "r²SCAN", "program": "dft", "known_error": "In our tests on 74 crystals, 83 quadrupole couplings of various elements lay typically 10% from the measured ones, and within 25% four times in five, though small ones can be far off."}, "notes": ["The gradients are for atoms at rest. Vzz is the tensor's principal value of largest size. A coupling is the size of eQVzz/h, for the isotope's tabulated quadrupole moment Q (Stone, IAEA, INDC(NDS)-0833, 2021). A site's number counts its element's sites in the structure's order.", "Spin–orbit coupling is left out, which can move the gradients at and beside Sn. In our tests it moved some heavy elements' by next to nothing, and Bi's in Bi₂Se₃ by over half."], "values": {"sites": {"Sr": {"Vzz_1e21_V_per_m2": -1.39, "asymmetry": 0.07, "isotope": "87Sr", "quadrupole_coupling_size_MHz": 10.2, "highest_NQR_line_MHz": 1.7}, "Sc": {"Vzz_1e21_V_per_m2": -1.75, "asymmetry": 0.0, "Vzz_axis": "along c", "isotope": "45Sc", "quadrupole_coupling_size_MHz": 9.3, "highest_NQR_line_MHz": 1.99}, "Zn1": {"Vzz_1e21_V_per_m2": 1.65, "asymmetry": 0.0, "isotope": "67Zn", "quadrupole_coupling_size_MHz": 4.88, "highest_NQR_line_MHz": 1.46}, "Zn2": {"Vzz_1e21_V_per_m2": -0.99, "asymmetry": 0.03, "isotope": "67Zn", "quadrupole_coupling_size_MHz": 2.91, "highest_NQR_line_MHz": 0.873}, "Sn1": {"Vzz_1e21_V_per_m2": -16.7, "asymmetry": 0.0}, "Sn2": {"Vzz_1e21_V_per_m2": -18.4, "asymmetry": 0.0}, "Sn3": {"Vzz_1e21_V_per_m2": -20.8, "asymmetry": 0.48}}}, "structure": {"cell": {"a": 4.687, "c": 11.634}, "sites": [["Sr", "2g", 0, 0.5, 0.2651], ["Sc", "1a", 0, 0, 0], ["Zn", "1b", 0.5, 0.5, 0], ["Zn", "2g", 0, 0.5, 0.6292], ["Sn", "1c", 0.5, 0.5, 0.5], ["Sn", "1d", 0, 0, 0.5], ["Sn", "2g", 0, 0.5, 0.8578]], "relaxed_in": "r²SCAN", "starting_structure": "a calculated one from the Alexandria database"}, "ground_state": {"method": "r²SCAN", "program": "dft", "energy_above_hull_meV_per_atom": 50, "magnetic_order": "none"}, "notes_on_the_results": {"notes": ["At Sr, Zn1, Zn2, Sn1, Sn2 and Sn3, a coarser mesh of k-points may change the gradient by up to a quarter, or by 0.04 × 10²¹ V/m² where it is small."]}, "run_times": {"this_property": ["r²SCAN single point with electric field gradients, 2 runs (10 atoms): 16 s (726 k-points) and 32 s (1,568 k-points) on 16 vCPUs."]}}